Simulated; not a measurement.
{"property": "adsorption energy", "adsorbate": "SF4", "adsorbate_name": "sulfur tetrafluoride", "adsorbate_formula": "F4S", "surface": "bare α-Al₂O₃(0001)", "series": ["Adsorption of fluorinating gases on bare α-Al₂O₃(0001), changing the gas", "Adsorption of the compounds MF4 on bare α-Al₂O₃(0001), changing the central atom M", "Adsorption of SF4 on bare oxides, changing the oxide", "Adsorption of SF4 on α-Al₂O₃(0001), changing how the surface is ended"], "definition": "The energy of the slab with one adsorbate, less those of the relaxed clean slab and the free adsorbate, so that a negative one means binding. It has no zero-point, thermal or spin–orbit term.", "method": "Plane-wave PAW DFT in our DFT code, with a dipole correction and Gaussian smearing of 0.01 eV, extrapolated to none. r²SCAN+rVV10 relaxed the slabs at a cutoff of 570 eV with the Γ point. rev-vdW-DF2, RPBE-D3, HSE06-D3 and ωB97M-V are self-consistent single points on those structures, at 510 eV (570 for ωB97M-V). D3 is the dftd3 library's, with zero damping for RPBE and Becke–Johnson damping for HSE06. VASP 6.6.1 repeated the main single points at 600 eV, from two starts of the spins and with a free moment. The free adsorbate is in a box, at Γ. Our DFT code's cutoffs are the middle of a smooth edge, and its single points have its search for lower electronic states. The slab's runs have no spin, and that with the adsorbate was tested for a magnetic state.", "slab": "The slab was cut from the bulk crystal, with 4 Al–O₃–Al layers, of which the lowest is held. Its back is bare and relaxed. Its cell has 56 Al and 84 O, and one adsorbate on one side, which is 0.73 per nm².", "search": "The learned potential PET-MAD with D3 and another learned potential proposed poses from 208 starts and 48 further moves. DFT took a few steps in 12 trials, and went on to relax 3. The search was for the whole molecule, and didn't look for its reactions, whose products may lie much lower. Starts were put in contact, so a barrier may lie between the gas and a structure here.", "known_errors": "Against 25 measured energies of small molecules on bare MgO, TiO₂ and ZnO, r²SCAN+rVV10 passed our check. It missed them by 0.12 eV on average (20% of their mean), always binding too strongly, and changes between like cases by 0.08 eV (23%). The other methods' errors in the energies were 9% in rev-vdW-DF2, 17% in RPBE-D3, 24% in HSE06-D3 and 19% in ωB97M-V. None of those adsorbates had F or S, so this case counts as unchecked. In 76 adsorptions of molecules on silicon and, less often, its oxide and nitride, mostly weak ones, the mean differences from our values corrected to CCSD(T) were 8% (0.05 eV) for r²SCAN+rVV10, 10% for rev-vdW-DF2, 12% for ωB97M-V, 15% for RPBE-D3 and 17% for HSE06-D3. In 70 random cases, two searches that were at least as thorough as this one differed by over 0.05 eV in five (by up to 1.2 eV, or about 50%), and in a sixth only one of them found a minimum with the molecule whole. So a lower structure is missed in a few per cent or more. In 25 cases, 1.3 to 2 times the area moved the energy by 0.02 eV on average (1%), and 0.19 at most. In 27 cases on nine crystalline faces, a slab half as thick again moved it by 0.01 eV on average (1%) and 0.08 at most, but on rutile TiO₂(110) the thickness moved it by up to 0.3 eV (12%).", "doubts": ["Some of these results are doubtful; see the notes after them."], "adsorption_energy_eV": {"r²SCAN+rVV10": -1.98, "rev-vdW-DF2": -1.84, "RPBE-D3": -1.6, "HSE06-D3": -1.66, "ωB97M-V": -1.68, "r²SCAN+rVV10 in VASP": -2.02}, "agreement": "The 5 functionals agree on the sign. They span 0.38 eV, or 19% of r²SCAN+rVV10's value.", "lower_product_from_another_start": {"about": "So in r²SCAN+rVV10 the whole adsorbate is at best metastable. The barrier to this wasn't calculated and may be high, and other products may lie lower.", "binding": "It is split into F3S (bonded to the surface's O) and F (bonded to the surface's Al). Within the adsorbate 1 S–F bond opened. Within the slab 2 Al–O bonds formed.", "energy_from_the_same_zero_eV": {"r²SCAN+rVV10": -2.05, "rev-vdW-DF2": -1.82, "RPBE-D3": -1.74, "HSE06-D3": -1.94, "ωB97M-V": -1.93}}, "in_r²SCAN+rVV10": {"geometry": {"about": "A bond here is a distance within 0.4 Å of the sum of two covalent radii, or 0.3 Å with H.", "binding": "2 of its F are each bonded to 1 Al of the surface; its S is bonded to 1 O of the surface.", "bonds_to_the_surface": {"adsorbate F (which had bonds to 1 S) to surface Al (which had bonds to 3 O)": {"ang": [1.78, 1.89], "bond_index_ICOBI": [0.42, 0.32]}, "adsorbate S (which had bonds to 4 F) to surface O (which had bonds to 3 Al)": {"ang": [2.04], "bond_index_ICOBI": [0.43]}}, "height_of_its_lowest_S_over_the_outermost_Al_and_O_ang": 2.0, "its_most_changed_bonds_free_and_adsorbed_ang": {"S–F": [[1.662, 2.07], [1.663, 1.802], [1.562, 1.603], [1.562, 1.542]]}, "largest_move_in_the_slab_but_for_H_ang": {"Al": 0.32}, "shortest_distance_to_its_periodic_images_ang": 8.92}, "parts_of_the_energy_eV": {"straining_the_slab": 0.89, "straining_the_adsorbate": 1.38, "joining_the_two_in_those_shapes": -4.25}, "rVV10's_term_within_the_whole_eV": -0.31, "bader_charges_e": {"net_on_the_adsorbate's_atoms": -0.33, "at_its_closest_bonds_before_and_after": {"adsorbate F (which had bonds to 1 S)": [-0.66, -0.74], "surface Al (which had bonds to 3 O)": [2.55, 2.59], "adsorbate S (which had bonds to 4 F)": [2.69, 2.41], "surface O (which had bonds to 3 Al)": [-1.71, -1.48]}}, "dipole_of_the_free_adsorbate_debye": 0.59, "shift_of_the_vacuum_level_on_adsorption_eV": 0.01, "vibrations": {"about": "Harmonic and unscaled. The slab is fixed but for atoms bonded to the adsorbate (unless 6.5 or more times as heavy as their partner), so some modes are partly the slab's. The zero-point change is with all of it fixed. The adsorbed list has only modes with over 12% of their kinetic energy on the adsorbate, so it may lack the S–O stretching against the surface, in which mostly the slab's lighter atom moves. Modes against the surface are rough, and those under 100 cm⁻¹ aren't listed.", "free_per_cm": [860, 828, 718, 537, 518, 509, 451, 339, 217], "adsorbed_per_cm": [862, 724, 664, 660, 593, 579, 555, 536, 508, 451, 425, 386, 371, 326, 293, 286, 210, 188, 178, 149, 138, 115], "change_of_zero_point_energy_on_adsorption_eV": 0.03}, "other_relaxed_structures": [{"binding": "2 of its F are each bonded to 1 Al of the surface; its S is bonded to 1 O of the surface.", "closest_bonds": ["adsorbate F (which had bonds to 1 S) to surface Al (which had bonds to 3 O), 1.80 Å", "adsorbate F (which had bonds to 1 S) to surface Al (which had bonds to 3 O), 1.89 Å"], "energy_from_the_same_zero_eV": -1.91}], "structure": {"about": "In Å, from the slab's nearest atom, with z along the outward normal.", "cell_ang": [[12.576, 0.0, 0.0], [-6.288, 10.891, 0.0], [0.0, 0.0, 28.0]], "adsorbate": ["S -2.53 0.45 1.58", "F -2.60 0.19 3.17", "F -2.04 1.90 1.81", "F -4.22 1.07 1.71", "F -0.51 0.06 1.71"], "nearest_atoms_of_the_slab": ["Al 0.00 0.00 0.00", "Al -4.59 1.58 -0.06", "O -2.93 1.02 -0.33", "O -1.30 -1.01 -0.54", "O -0.29 1.62 -0.52", "O -5.81 0.50 -0.50", "O -2.20 3.60 -0.46", "O 1.54 -0.58 -0.47", "O -3.86 -1.41 -0.45", "O -4.79 3.21 -0.45", "Al -1.78 2.09 -1.36", "Al -2.68 -0.54 -1.69", "Al -0.91 4.68 -0.34", "Al -5.40 -1.01 -1.33"]}}, "orbital_levels_from_the_vacuum_eV": {"about": "A thin slab's edges differ from a thick crystal's, and may be those of either face. An empty level within 1.2 eV of the vacuum is left out.", "r²SCAN+rVV10": {"clean_slab_over_the_whole_zone": {"highest_filled": -6.63, "lowest_empty": -1.29}, "free_adsorbate": {"highest_filled": -8.72, "lowest_empty": -3.04}, "with_the_adsorbate_on_the_mesh": {"highest_filled": -6.61, "lowest_empty": -4.03, "shares_of_those_on_the_adsorbate": [0.0, 0.94]}}, "HSE06": {"clean_slab_over_the_whole_zone": {"highest_filled": -7.37}, "free_adsorbate": {"highest_filled": -9.65, "lowest_empty": -2.61}, "with_the_adsorbate_on_the_mesh": {"highest_filled": -7.38, "lowest_empty": -3.62, "shares_of_those_on_the_adsorbate": [0.0, 0.94]}}}, "notes_on_the_results": {"doubts": ["It counts as whole, but has 1 S–F bond stretched by over 18%, and so has gone part of the way to a reaction."]}, "runs_below": "They are those on the slab with its adsorbate, and any that ran out of memory. The references' had like inputs, and are left out with their warnings. The first steps were stopped after six on purpose, which our DFT code can call a failure.", "run_times": ["relaxations with a learned potential, and not DFT (145 atoms): 28 s on one shared H100.", "search for poses with the learned potential PET-MAD-S 1.6.0 and D3 (145 atoms): 1,071 s on 16 vCPUs (Intel Xeon).", "r²SCAN+rVV10 first steps from several poses in our DFT code, 4 runs (145 atoms): 172 to 309 s each on 8 vCPUs (AMD EPYC, Intel Xeon).", "r²SCAN+rVV10 relaxation in our DFT code, 3 runs (145 atoms): 61 to 71 s each on 8 vCPUs (AMD EPYC).", "r²SCAN+rVV10 forces at displaced structures, for vibrations, in our DFT code (145 atoms): 1,005 s on 8 vCPUs (AMD EPYC).", "r²SCAN+rVV10 single point in our DFT code, 3 runs (145 atoms): 72 to 126 s each on 8 vCPUs (AMD EPYC).", "rev-vdW-DF2 and RPBE single points in our DFT code, 2 runs (145 atoms): 42 to 57 s each on 8 vCPUs (AMD EPYC, Intel Xeon).", "HSE06 single point in our DFT code, 2 runs (145 atoms): 11 to 12 s each on one H200.", "ωB97M-V single point in our DFT code, 2 runs (145 atoms): 17 to 19 s each on one H200."]}